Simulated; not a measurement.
{"formula": "Tb3Cu3Sb4", "space_group": "I-43d", "property": "point defect", "of": {"defect": "Mg on Tb's site"}, "method": {"name": "HSE06 supercell at one k-point, with the atoms held where r²SCAN left them after a search in PBEsol, and corrected for its size", "program": "VASP 6.6.1, with our DFT code for the band gap and the permittivities, and pydefect 0.10.1 for the correction"}, "notes": ["Charges from +1 to −1 were calculated, in a supercell of 60 atoms whose images lie 9.6 Å apart. There, at one mean-value k-point, away from Γ, VASP relaxed eight defect structures with PBEsol, and then, with r²SCAN, the best at each charge that the defect held. A relaxation stops, often at its first step in the second functional, once it is predicted to gain under 4 meV more in the first or 8 meV in the second, and that gain is counted. One that runs out of steps may have up to 50 meV left. The size correction (after Kumagai and Oba) uses a static permittivity of 27, from our DFT code's perturbation theory with r²SCAN. That functional gives this crystal a direct gap of only 0.46 eV, so the permittivity is a rough one, from a coarse k-mesh that avoids the points of high symmetry.", "Only the nearest neighbours are listed, so longer bonds may be left out.", "A shallow level's depth isn't the hybrid's own, since the model takes its mass and permittivity from the study in r²SCAN.", "The remaining notes are on the crystal's structure and ground state.", "Tb is calculated as trivalent, with its 4f electrons held in the core, so their moment and levels are left out. Its PAW file is pslibrary's, regenerated with an added f projector that was set by agreement with VASP.", "With spin–orbit coupling a gap in r²SCAN is usually too narrow, so it needn't be nearer the real one than the gap without.", "The ground state's values with spin–orbit coupling are our DFT code's without it, plus the changes that VASP finds in r²SCAN, since our DFT code can't add it with our PAW files that hold 4f electrons in the core."], "caution": "Some of these results are doubtful; see the notes after them.", "structure": {"cell": {"a": 9.564}, "sites": [["Tb", "12a", 0.375, 0, 0.25], ["Cu", "12b", 0.875, 0, 0.25], ["Sb", "16c", 0.0787, 0.0787, 0.0787]], "relaxed_in": "r²SCAN", "starting_structure": "a calculated one from the Materials Project"}, "values": {"host_band_gap_eV": 0.58, "stable_charges": [0, -1], "transition_levels": [{"charges": "0/-1", "above_valence_band_eV": 0.01, "below_conduction_band_eV": 0.56, "kind": "shallow acceptor"}]}, "ground_state": {"method": "r²SCAN", "program": "our DFT code", "energy_above_hull_meV_per_atom": 0, "magnetic_order_without_4f_moments": "none"}, "notes_on_the_results": {"notes": ["VASP then ran HSE06 on two of the defect's structures and on the perfect cell, with the atoms held. Those are the states that were stable in r²SCAN or might become so, and the hybrid hasn't tested any other charge. The valence-band top is the perfect cell's highest level, moved by r²SCAN's step from its k-point to the true top, and the gap of 0.6 eV is HSE06's by our DFT code. These values leave out spin–orbit coupling, which narrows the ground state's gap by 0.10 eV. The 4f electrons of Tb are held in the core, so any band edge, level or trapping that they would bring is left out.", "As the Fermi level rises through the gap, the defect's charge goes from 0 to −1. (0/−1) is shallow: no deeper state of its hole was found, and a hydrogen-like model with a calculated band mass of 0.72 free-electron masses binds it by roughly 0.013 eV. No positive state was found to be stable in the gap.", "Counting from the valence-band top, the study from r²SCAN's energies, in the same gap, has (0/−1) shallow, about 0.013 eV from the valence-band top by a hydrogen-like model.", "At a charge of −1, it has 4 Cu at 2.85 Å and 8 Sb at 3.24 to 3.40 Å, where Tb had 4 Cu at 2.93 Å and 8 Sb at 3.26 to 3.36 Å.", "In HSE06 some of the charge is in a band at a charge of 0, so that state is left out.", "These further numbers aren't settled. A state at a charge of 0 isn't counted, since some of the charge is in a band. If it is counted, then by HSE06's own states, at 0 and −1, (0/−1) lies 0.08 eV above the valence-band top. The energy of so spread a hole depends on the cell. At its one k-point, the perfect crystal's highest filled level lies 0.14 eV below the valence-band top, and the hole gains up to 0.10 eV by exchange with itself.", "The remaining notes are on the crystal's structure and ground state.", "The ground state's band edges weren't searched for again with spin–orbit coupling, so its gap with that may be too wide.", "Without spin–orbit coupling, a narrow gap in r²SCAN of a compound of Sb, Te, Hg or Tl can be too wide as well as too narrow."], "on_the_method": {"known_error": "Only two deep acceptors' levels were checked, which were 0.06 and 0.13 eV deeper than measured."}}, "run_times": {"this_property": ["Our DFT code, r²SCAN single point (20 atoms, 3×3×3 k-mesh): 27 s on 4 vCPUs (Intel Xeon).", "Our DFT code, HSE06 single point with band energies (20 atoms, 32 k-points, bands at 1 k-point): 5.8 min on 16 vCPUs (Intel Xeon).", "Our DFT code, r²SCAN single point with band energies (20 atoms, 4×4×4 k-mesh, bands at 4 k-points): 62 s on 4 vCPUs (Intel Xeon).", "Our DFT code, r²SCAN DFPT permittivity and Born charges with their ground state (20 atoms, 3×3×3 k-mesh): 4.4 min on 16 vCPUs (AMD EPYC).", "Our DFT code, r²SCAN DFPT Γ-point phonons with their ground state (20 atoms, 3×3×3 k-mesh): 13 min on 16 vCPUs (AMD EPYC).", "pydefect, finite-size charge corrections, 8 runs: 2 to 3 s each on 4 vCPUs, summing to 17 s.", "Its runs, timed or not, include those on the perfect crystal, and the semilocal search for the defect's structures."]}}